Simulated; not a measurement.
{"formula": "SnSiF6", "space_group": "Fm-3m", "property": "large polarons", "method": {"name": "r²SCAN, by Fröhlich's model and Feynman's solution of it, from the band masses, the Born charges and the vibrations at Γ", "program": "dft", "known_error": "In our tests on six simple semiconductors and halides, the electrons' coupling lay within 20% of the value that follows from measurements in five (listed by Devreese, arXiv:cond-mat/0004497) and was half of it in CuCl (whose measured phonon we took from memory), and holes, edges of d or f bands and compounds of Pb, Bi or Po weren't tested."}, "notes": ["Spin–orbit coupling is left out. Where an edge is made of the levels of Sn, other than s levels, it can change that carrier's mass severalfold, and the other values change with the mass.", "Masses are in electron masses, at the polar phonons' energy from each band edge, and α is the Fröhlich coupling. The model leaves out short-range forces, which can trap a carrier whatever its α.", "The remaining notes are on the crystal's structure and ground state.", "The gap of a halide in r²SCAN is typically 25 to 35% too narrow, by our tests."], "caution": "Some of these results are doubtful; see the notes after them.", "values": {"electron_frohlich_coupling": null, "electron_polaron_binding_meV": null, "electron_polaron_mass_m_e": null, "hole_frohlich_coupling": null, "hole_polaron_binding_meV": null, "hole_polaron_mass_m_e": null, "mean_longitudinal_polar_phonon_meV": null}, "structure": {"cell": {"a": 8.188}, "sites": [["Sn", "4a", 0, 0, 0], ["Si", "4b", 0.5, 0.5, 0.5], ["F", "24e", 0.293, 0, 0]], "relaxed_in": "r²SCAN", "starting_structure": "a calculated one from the Alexandria database"}, "ground_state": {"method": "r²SCAN", "program": "dft", "energy_above_hull_meV_per_atom": 58, "magnetic_order": "none"}, "notes_on_the_results": {"notes": ["A vibration at Γ is imaginary, at 48i cm⁻¹, so the crystal would distort. That vibration's kinetic energy is 100% F.", "ε∞ is 2.14. What follows is for the undistorted crystal, and leaves out any vibration that stays imaginary with the long wave's own field. By the others, 1/ε∞ − 1/ε₀, as a mean over directions, is 0.385. The longitudinal polar modes that screen most lie between 24 and 100 meV. One mean stands for them only roughly. Of all this, only ε∞ counts as a value.", "Electrons, at L: the conductivity mass is 0.78, and α uses ⟨√m⟩² = 0.78. Summed over the polar modes, α is 6.31, and with a mean phonon of 44 meV the length √(ħ/2mω) is 10.5 Å. The polaron is bound by 316 meV, and its mass is 6.7. The polaron's binding and mass are unsure, since so strongly coupled a carrier may well trap itself and hop, which a large polaron's model doesn't describe. None of these numbers for the electrons counts as a value, since the crystal would distort.", "Holes, at W: the conductivity mass is 2.3, and α uses ⟨√m⟩² = 3.0. Summed over the polar modes, α is 12.37, and with a mean phonon of 44 meV the length √(ħ/2mω) is 5.4 Å. The polaron is bound by 847 meV, and its mass is 910. By direction and band, the masses run from about 1.9 to 18 or more, so one mass stands for them only roughly. The polaron's binding and mass are unsure, since so strongly coupled a carrier may well trap itself and hop, which a large polaron's model doesn't describe. None of these numbers for the holes counts as a value, since the crystal would distort, and since their band is so far from a parabola that the fitted conductivity mass may be far too light.", "The remaining notes are on the crystal's structure and ground state.", "The crystal lies 58 meV per atom above another structure of this formula, one built by analogy with a form of SnGeF₆, in space group C2/c."]}, "run_times": {"this_property": ["r²SCAN DFPT Γ-point phonons, permittivity and Born charges with their ground state (8 atoms, 4×4×4 k-mesh, further k-points of its own for the field's response): 36 s on 4 vCPUs (Intel Xeon).", "r²SCAN single point with band energies, 2 runs (8 atoms, 4×4×4 k-mesh): 8 s (bands at 35 k-points) and 10 s (bands at 56 k-points) on 4 vCPUs (Intel Xeon).", "Together these used 3.6 vCPU-minutes."]}}